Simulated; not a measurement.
{"formula": "SrLaTi2O6", "space_group": "Pc", "property": "band gap", "method": {"name": "HSE06, without phonons or spin–orbit coupling", "program": "dft", "known_error": "In our tests on seven magnetic oxides of Ti or V, HSE06's gap was 0.9 to 2.2 eV wider than the measured one."}, "notes": ["The least direct gap is taken within one spin.", "HSE06's band edges were sought on its k-mesh, at points where the ground state's bands lie at or near their edges, and where its own levels pointed to a narrower gap. So a place that symmetry doesn't fix is usually taken from those bands, and is only rough.", "HSE06 can hold up moments and open a false gap in a compound that is really a metal, as many with one d electron or a mixed valence are.", "Coordinates of k are in the reciprocal axes of the conventional cell.", "The remaining notes are on the crystal's structure and ground state.", "r²SCAN+U can choose the wrong magnetic order, or give one to a crystal that really has none.", "A U can give moments to a compound with one d electron that really has none, as it does the metal SrVO₃, and VO₂, whose ions really pair.", "With a U, an order of the d orbitals can distort a crystal far more than it really does."], "values": {"band_gap_eV": 0.83, "gap_type": "indirect", "valence_top_at": "zone-boundary point k = (0.5, 0, 0)", "conduction_bottom_at": "Γ", "least_direct_gap_eV": 1.25, "least_direct_gap_at": "near k = (0.1, 0.01, 0.15)", "sizes_of_the_largest_moments_within_atomic_spheres_μB": {"Ti": 0.61}}, "structure": {"cell": {"a": 5.573, "b": 5.553, "c": 9.635, "beta": 124.87}, "sites": [["Sr", "2a", 0, 0.2283, 0], ["La", "2a", 0.4927, 0.2788, 0.4989], ["Ti", "2a", 0.2474, 0.248, 0.7501], ["Ti", "2a", 0.7456, 0.2495, 0.2488], ["O", "2a", 0.0036, 0.4763, 0.7789], ["O", "2a", 0.0721, 0.0292, 0.2838], ["O", "2a", 0.4387, 0.4817, 0.2201], ["O", "2a", 0.4959, 0.0314, 0.7149], ["O", "2a", 0.5446, 0.26, 0.9942], ["O", "2a", 0.9354, 0.2428, 0.5045]], "relaxed_in": "r²SCAN+U (U = 1.4 eV on Ti)", "starting_structure": "a guess, made by putting other elements into another crystal's structure, and relaxing or resizing it with learned potentials"}, "ground_state": {"method": "r²SCAN+U", "program": "dft", "energy_above_hull_meV_per_atom": 4, "band_gap_eV": 0.19, "magnetic_order": "ferromagnetic"}, "notes_on_the_results": {"notes": ["Both edges belong to the majority spin.", "The remaining notes are on the crystal's structure and ground state.", "The crystal's relaxation began in space group Pmn2_1 with 20 atoms in the primitive cell, and didn't keep that symmetry."]}, "run_times": {"this_property": ["HSE06 single point with band energies, 3 runs (20 atoms, 36 k-points, spin-polarised): from 93 s to 1.7 min (both of those: bands at 10 k-points) on 16 vCPUs (AMD EPYC), summing to 4.9 min.", "PBEsol+U single point, 2 runs (20 atoms, 12 k-points, spin-polarised): 18 to 25 s each on 4 vCPUs (Intel Xeon).", "PBEsol+U search for the lowest filling of the orbitals (20 atoms, 12 k-points, spin-polarised, light settings): 2.0 min on 4 vCPUs (Intel Xeon).", "Together these used 89 vCPU-minutes."]}}